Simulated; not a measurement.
{"formula": "BiAl2S4", "space_group": "P4/nnc", "property": "Seebeck coefficient against doping and temperature", "of": {"carriers": "holes"}, "method": {"name": "Boltzmann equation at a constant relaxation time, on HSE06's bands with spin–orbit coupling, as our own script fitted them to its levels and r²SCAN's", "program": "The DFT code and BoltzTraP2 26.3.1", "known_error": "In our only tests with gaps over 1 eV in r²SCAN, on three oxides and TiCoSb, whose gaps reach 2.2 eV, it fell short of all 14 measured coefficients, typically by a third. Our checks add no k-points between the lines that a note describes, so a value can occasionally be off by several times what they show, above all where many bands cross near an edge, as in a supercell."}, "notes": ["Each mass is that of one parabolic band with as many holes and the same conductivity or Seebeck coefficient.", "The values without an axis are for grains of all orientations side by side.", "While one sign of carrier conducts, the coefficient depends on how the relaxation time changes with energy, and not on its length. The second set of values has scattering in proportion to the density of states, which in doped crystals missed measurements by more, nearly always falling short, and sometimes had the wrong sign.", "The highest power factor is sought among the dopings of 10¹⁷ to 10²¹ per cm³ that give the coefficient the carriers' own sign, and leave the Fermi level within 0.5 eV of the gap.", "Doping only moves the Fermi level in the static crystal's bands, which is crude at 10²¹ per cm³. Phonon drag and polarons are left out, and whether the crystal can be so doped or so heated isn't calculated.", "The remaining notes are on the crystal's structure and ground state.", "Without spin–orbit coupling, the gap in r²SCAN of a compound of Pb, Bi or Po can be far wider than the real one, as it is in PbTe and Bi₂Te₃.", "With spin–orbit coupling a gap in r²SCAN is usually too narrow, so it needn't be nearer the real one than the gap without."], "structure": {"origin_choice": 2, "cell": {"a": 7.621, "c": 11.944}, "sites": [["Bi", "4e", 0.25, 0.25, 0.1188], ["Al", "4c", 0.25, 0.75, 0.75], ["Al", "4d", 0.25, 0.75, 0], ["S", "16k", 0.0895, 0.5944, 0.6251]], "relaxed_in": "r²SCAN", "starting_structure": "a calculated one from the Materials Project"}, "values": {"net_doping_per_cm3": [1e+18, 1e+19, 1e+20, 1e+21], "seebeck_coefficient_microvolt_per_K": {"300 K": [604, 407, 219, 78], "600 K": [699, 500, 304, 119], "900 K": [742, 543, 346, 152]}, "seebeck_coefficient_with_scattering_by_density_of_states_microvolt_per_K": {"300 K": [536, 338, 146, 7], "600 K": [630, 432, 236, 65], "900 K": [690, 492, 295, 115]}, "seebeck_coefficient_by_axis_microvolt_per_K": {"a": {"300 K": [621, 424, 236, 84], "600 K": [708, 510, 313, 121], "900 K": [749, 550, 352, 158]}, "c": {"300 K": [590, 392, 204, 70], "600 K": [689, 491, 295, 116], "900 K": [734, 536, 338, 146]}}, "conductivity_over_relaxation_time_1e18_per_ohm_m_s": {"300 K": [0.02, 0.2, 1.9, 14], "600 K": [0.013, 0.13, 1.3, 9.7], "900 K": [0.0094, 0.093, 0.92, 7.5]}, "conductivity_over_relaxation_time_by_axis_1e18_per_ohm_m_s": {"a": {"300 K": [0.014, 0.14, 1.4, 12], "600 K": [0.01, 0.1, 1.0, 8.0], "900 K": [0.0075, 0.075, 0.74, 6.2]}, "c": {"300 K": [0.033, 0.33, 3.1, 18], "600 K": [0.019, 0.19, 1.8, 13], "900 K": [0.013, 0.13, 1.3, 10]}}, "fermi_level_below_the_valence_band_top_eV": {"300 K": [-0.12, -0.06, 0.01, 0.11], "600 K": [-0.31, -0.19, -0.06, 0.08], "900 K": [-0.52, -0.34, -0.16, 0.04]}, "conductivity_mass_in_electron_masses": {"300 K": [1.4, 1.4, 1.4, 2.1], "600 K": [2.1, 2.1, 2.2, 2.9], "900 K": [3.0, 3.0, 3.1, 3.8]}, "seebeck_mass_in_electron_masses": {"300 K": [2.4, 2.4, 2.4, 2.7], "600 K": [2.5, 2.5, 2.4, 2.2], "900 K": [2.3, 2.3, 2.3, 2.1]}, "highest_power_factor_over_relaxation_time_1e10_W_per_m_K2_s": {"300 K": 11, "600 K": 17, "900 K": 19}, "doping_at_that_power_factor_per_cm3": {"300 K": 4e+20, "600 K": 4e+20, "900 K": 6e+20}, "seebeck_coefficient_at_that_power_factor_microvolt_per_K": {"300 K": 136, "600 K": 185, "900 K": 190}, "gap_of_these_bands_eV": 2.37}, "ground_state": {"method": "r²SCAN", "program": "dft", "energy_above_hull_meV_per_atom": 0, "magnetic_order": "none"}, "notes_on_the_results": {"notes": ["The bands are r²SCAN's, corrected by a fit to HSE06's own levels at 34 k-points. Near the edges the fit misses a point that is left out of it by about 3 meV, on average.", "The bands have a gap of 2.37 eV, against a gap of 2.01 eV in r²SCAN with spin–orbit coupling.", "Within 0.3 eV of their top, the valence bands have maxima at Z (one valley, shared by 2 bands), at A (one valley, shared by 2 bands, 0.09 eV lower), at X (2 valleys, 0.22 eV lower) and at R (2 valleys, shared by 2 bands, 0.28 eV lower). Valleys with a barrier of under 15 meV between them count as one. Where two bands cross, the interpolation can make the crossing look like a valley.", "The sums count the calculated bands' states within 1.2 eV of the band edges, with BoltzTraP2's limit on the Fermi function's argument (fd._FD_XMAX) set to 60. For the second set, our script finds the mean squared velocity at each energy in bins of 0.005 meV, on up to eight randomly shifted k-meshes.", "BoltzTraP2 interpolated the bands from 315 k-points that symmetry leaves distinct, and misses further points near the edges by about 1 meV. The crystal's lattice planes lie up to 11.9 Å apart, so each k-point near a band edge was put on a line of 16 across the zone, at right angles to those planes. As a check, the sums were repeated with lines of half as many, and with a Fourier series that is smoother from one line to the next, each time with other random shifts. That changes the given tables of Seebeck coefficients and conductivities by 1% or less, with a coefficient's size taken as at least 86 μV/K and at most 500."]}, "run_times": {"this_property": ["r²SCAN+SOC single point with band energies, 6 runs (28 atoms, 18 k-points): from 15 s (bands at 4 k-points) to 77 s (bands at 60 k-points) on 16 vCPUs (AMD EPYC), summing to 3.1 min.", "Gaussian-process model of a hybrid's correction to the bands, 3 runs: 1 to 2 s each on 4 vCPUs, summing to 4 s.", "HSE06+SOC single point with band energies, 4 runs (28 atoms, 8 k-points, light settings): from 89 s (bands at 6 k-points) to 2.2 min (bands at 9 k-points) on 32 vCPUs (AMD EPYC), summing to 7.3 min.", "r²SCAN+SOC single point with band energies, 4 runs (28 atoms, 18 k-points): from 2.2 min to 4.7 min (both of those: bands at 63 k-points) on 16 vCPUs (Intel Xeon), summing to 14 min.", "BoltzTraP2, band interpolation and Boltzmann transport, 3 runs (28 atoms, 16 bands): from 8 s (169 irreducible k-points) to 12 s (315 irreducible k-points) on 4 vCPUs (AMD EPYC), summing to 30 s.", "BoltzTraP2, band interpolation and search for valleys (28 atoms, 16 bands, 71 irreducible k-points): 2 s on 4 vCPUs (AMD EPYC).", "Together these used 8.4 vCPU-hours."]}}